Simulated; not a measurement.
{"title": "NH₂N(CH₃)₂(g) → NH₂* + N(CH₃)₂*, at an adatom and the nearest rest atom (bare In and bare In) on InN(0001)-2×2 with In adatoms", "sort": "dissociative adsorption", "process": "epitaxy on InN from the vapour, or its doping, pretreatment or contamination", "equation": "NH₂N(CH₃)₂(g) → NH₂* + N(CH₃)₂*", "surface": "InN(0001)-2×2 with In adatoms: the face that ends in In, with one adatom over a second-layer atom (the T4 site) and one rest atom in each 2×2 unit. It is clean. The site is an adatom and the nearest rest atom (In and In), which are bare. In the equation, * marks a group on the surface.", "molecules": ["1,1-dimethylhydrazine"], "series": [{"series": "dissociative adsorption, as the reaction changes (crystal: InN; face: (0001)-2×2 with metal adatoms; cover of the other sites: none; at an adatom and the nearest rest atom (bare In and bare In))", "what_changes": "the reaction", "here": "NH₂N(CH₃)₂(g) → NH₂* + N(CH₃)₂*"}, {"series": "dissociative adsorption, as the crystal changes (reaction: NH₂N(CH₃)₂(g) → NH₂* + N(CH₃)₂*; face: (0001)-2×2 with metal adatoms; cover of the other sites: none; site: an adatom and the nearest rest atom)", "what_changes": "the crystal", "here": "InN, at an adatom and the nearest rest atom (bare In and bare In)"}, {"series": "dissociative adsorption, as the face changes (reaction: NH₂N(CH₃)₂(g) → NH₂* + N(CH₃)₂*; crystal: InN; cover of the other sites: none)", "what_changes": "the face", "here": "(0001)-2×2 with metal adatoms, at an adatom and the nearest rest atom (bare In and bare In)"}], "method": {"slab": "The slab has 8 atomic layers, and was built at the bulk's r²SCAN+rVV10 lattice constants. Its lowest two layers are held, as is the underside's ending of H on three dangling bonds in four and BF₃ on the fourth. The top's reconstruction and cover were chosen, and weren't tested against others. For this record DFT relaxed all but the 45 held atoms of the slab's 120 (In₅₁B₃N₄₈H₉F₉), in a periodic cell of 12.25 by 12.25 Å at 120° (1.30 nm²) that is 30 Å high.", "dft": "Plane-wave PAW DFT in our DFT code, with a cutoff of 570 eV (around which the plane waves fade out), a 2×2 mesh of k-points shifted from Γ by 0.5 and 0.5 of a step, Gaussian smearing of 0.02 eV and a dipole correction. Each gas is one molecule in a box, at the same cutoff. Structures were converged on r²SCAN+rVV10's own forces, to 0.03 eV/Å unless a doubt says otherwise, by our optimiser, in which a learned potential only chooses the next point. Each energy is then a single point with a search for lower electronic states, magnetic ones included. The values in HSE06-D3(BJ), rev-vdW-DF2 and RPBE are such single points on r²SCAN+rVV10's structures, and not those methods' own minima or saddles. RPBE has no dispersion term, so can put a state that dispersion binds, as it does a large adsorbed molecule, far too high.", "search": "Paths were searched with the potential PET-MAD (PET-MAD-S 1.6, learned from r²SCAN without spin), with D3(BJ) added. From 2 choices of reacting atoms it relaxed 97 poses with the bonds half made, tried to climb from 4 of them to saddles, and drove the bonds from 10 other starts, and found 13 paths, repeats included. The choices were of these sorts: NH₂ goes to the In adatom and N(CH₃)₂ to the In rest atom; NH₂ goes to the In rest atom and N(CH₃)₂ to the In adatom. 3 of the lowest paths were then tried in DFT. The record gives one that runs downhill from the gas if there is one, and otherwise the lowest, preferring those without side reactions. Each saddle has a negative curvature in DFT, and was followed down on both sides. A lower path, or another reaction altogether, may exist. Any barrier between the gas and the path's start wasn't searched for in DFT.", "zero_point_terms": "They are harmonic, from the vibrations of 20 atoms at and around the reacting bonds, with all the others held. Each is for r²SCAN+rVV10's own states, and needn't suit a method whose value is between others.", "warnings": "The optimiser's points go through the program's interface for dynamics, which can warn of a trajectory's energy whenever the search jumps to an unrelated structure. A real change of electronic state at a given structure shows against its single point, and is then listed as a doubt."}, "known_errors": ["This sort of step missed our check against measurements. Against 3 measured activation energies of hydrides' and HCl's sticking on Si(001) and Ge(001), with zero-point terms added and the lowest of our mechanisms for each, r²SCAN+rVV10 was off by 0.33 eV on average (98% of their mean size), and too low in each. On the same structures the error was 0.26 eV (77%) in HSE06-D3(BJ), 0.21 eV (62%) in rev-vdW-DF2, 0.19 eV (57%) in RPBE. An apparent activation energy of sticking is only a rough measure of the saddle's energy from the gas.", "In 94 random steps of this kind, a second search with two to four times the tries found a path more than 0.1 eV lower, or one with no barrier, in 6, where barriers averaged 1.0 eV. Six slower ones hadn't ended, and neither search can find a mechanism that wasn't among its routes.", "On our structures, mostly of non-metals, VASP's single points repeated 133 of r²SCAN+rVV10's barriers to 0.008 eV on average (1% of their mean size), and 159 reaction energies to 0.012 eV (1%). A finer k-mesh moved such values by under 0.01 eV on average (under 1%), and by 0.17 eV at most.", "Energies are electronic ones, extrapolated to no smearing, with no zero-point, thermal or entropy terms and no spin–orbit coupling. They hold for this slab and coverage, and the slab's size wasn't varied for this case."], "doubts": ["Some of these results are doubtful; see the notes after them."], "reacting_bonds": {"site_and_mechanism": "NH₂ goes to the In rest atom and N(CH₃)₂ to the In adatom", "bonds_to_form": ["N121–In3", "N122–In119"], "bonds_to_break": ["N121–N122"]}, "outcome": "One saddle was found on the path.", "values": [{"quantity": "barrier", "definition": "The energy of the saddle less that of the adsorbed complex. The path itself starts 0.04 eV above the latter, and no barrier between those two was calculated.", "eV": {"r²SCAN+rVV10": 0.82, "HSE06-D3(BJ)": 1.11, "rev-vdW-DF2": 0.77, "RPBE": 0.71}, "agreement": "The slab's 3 methods with dispersion span 0.34 eV, or 41% of r²SCAN+rVV10's value.", "zero_point_term_to_add_eV": {"r²SCAN+rVV10": -0.11}}, {"quantity": "saddle's energy from the gas", "definition": "The energy of the saddle less that of the reactants apart. It's negative where the saddle lies below the gas's level.", "eV": {"r²SCAN+rVV10": -0.77, "HSE06-D3(BJ)": -0.5, "rev-vdW-DF2": -0.57, "RPBE": 0.25}, "agreement": "The slab's 3 methods with dispersion agree on the sign, and span 0.27 eV, or 35% of r²SCAN+rVV10's value. RPBE, without dispersion, has the opposite sign to r²SCAN+rVV10.", "zero_point_term_to_add_eV": {"r²SCAN+rVV10": -0.04}}, {"quantity": "reverse barrier", "definition": "The energy of the saddle less that of the path's end.", "eV": {"r²SCAN+rVV10": 2.08, "HSE06-D3(BJ)": 2.26, "rev-vdW-DF2": 1.84, "RPBE": 2.21}, "agreement": "The slab's 3 methods with dispersion span 0.42 eV, or 20% of r²SCAN+rVV10's value.", "zero_point_term_to_add_eV": {"r²SCAN+rVV10": 0.0}}, {"quantity": "adsorption energy", "definition": "The energy of the adsorbed complex less that of the reactants apart. It's negative where the gas binds. The value includes a change of the surface's own, in which In9–In120 parted. Only places near the reacting sites were searched.", "eV": {"r²SCAN+rVV10": -1.58, "HSE06-D3(BJ)": -1.62, "rev-vdW-DF2": -1.34, "RPBE": -0.46}, "agreement": "The slab's 3 methods with dispersion agree on the sign, and span 0.28 eV, or 18% of r²SCAN+rVV10's value. RPBE, without dispersion, has the same sign as r²SCAN+rVV10.", "zero_point_term_to_add_eV": {"r²SCAN+rVV10": 0.08}}, {"quantity": "reaction energy", "definition": "The energy of the path's end less that of the reactants apart. It's negative where the step releases energy. The product is the minimum in which this path ends, and may not be the lowest.", "eV": {"r²SCAN+rVV10": -2.85, "HSE06-D3(BJ)": -2.77, "rev-vdW-DF2": -2.41, "RPBE": -1.96}, "agreement": "The slab's 3 methods with dispersion agree on the sign, and span 0.44 eV, or 15% of r²SCAN+rVV10's value. RPBE, without dispersion, has the same sign as r²SCAN+rVV10.", "zero_point_term_to_add_eV": {"r²SCAN+rVV10": -0.04}}], "rate_constants": {"about": "log₁₀ of rates in s⁻¹ over one saddle at one site, by harmonic transition-state theory. Each takes its method's energies, and r²SCAN+rVV10's quantum vibrations of the atoms that the zero-point terms cover, with those under 50 cm⁻¹ raised to that. The spread is that of the methods with dispersion. It isn't the whole error, since tunnelling, other paths, anharmonic motion and the other atoms' entropy are left out. None is given where a barrier is too low for the theory, or from a molecule that the method binds by under 3kT. They haven't been checked against measurements, and aren't rates of growth or etching.", "tables": [{"of": "From the gas over the saddle. It's for a free site and an ideal gas at 1 Torr, and holds while adsorbed molecules mostly desorb again. None is given where they would mostly fill the site.", "rates": [{"celsius": 400, "log10_per_second": {"r²SCAN+rVV10": null, "HSE06-D3(BJ)": 4.2, "rev-vdW-DF2": 4.7, "RPBE": -1.4}}, {"celsius": 550, "log10_per_second": {"r²SCAN+rVV10": null, "HSE06-D3(BJ)": 3.7, "rev-vdW-DF2": 4.0, "RPBE": -1.0}}, {"celsius": 700, "log10_per_second": {"r²SCAN+rVV10": 4.6, "HSE06-D3(BJ)": 3.3, "rev-vdW-DF2": 3.6, "RPBE": -0.6}, "spread_in_decades": 1.3}]}, {"of": "From the adsorbed complex over the saddle. The molecule can desorb instead, so this doesn't rank gases by how readily they react.", "rates": [{"celsius": 400, "log10_per_second": {"r²SCAN+rVV10": 7.9, "HSE06-D3(BJ)": 5.7, "rev-vdW-DF2": 8.3, "RPBE": 8.7}, "spread_in_decades": 2.6}, {"celsius": 550, "log10_per_second": {"r²SCAN+rVV10": 9.0, "HSE06-D3(BJ)": 7.2, "rev-vdW-DF2": 9.2, "RPBE": 9.6}, "spread_in_decades": 2.0}, {"celsius": 700, "log10_per_second": {"r²SCAN+rVV10": 9.7, "HSE06-D3(BJ)": 8.2, "rev-vdW-DF2": 9.9, "RPBE": 10.2}, "spread_in_decades": 1.7}]}, {"of": "Backwards from the path's end over the saddle.", "rates": [{"celsius": 400, "log10_per_second": {"r²SCAN+rVV10": -3.3, "HSE06-D3(BJ)": -4.7, "rev-vdW-DF2": -1.6, "RPBE": -4.3}, "spread_in_decades": 3.1}, {"celsius": 550, "log10_per_second": {"r²SCAN+rVV10": -0.5, "HSE06-D3(BJ)": -1.6, "rev-vdW-DF2": 1.0, "RPBE": -1.3}, "spread_in_decades": 2.6}, {"celsius": 700, "log10_per_second": {"r²SCAN+rVV10": 1.5, "HSE06-D3(BJ)": 0.5, "rev-vdW-DF2": 2.7, "RPBE": 0.8}, "spread_in_decades": 2.2}]}]}, "notes": ["In HSE06-D3(BJ) the total moment of 3 of the states doesn't fit the number of electrons, since levels are partly filled over the k-points. A state with a gap may lie lower in that method.", "In rev-vdW-DF2 the atoms' moments differ much from r²SCAN+rVV10's in the surface before the step.", "In RPBE the atoms' moments differ much from r²SCAN+rVV10's in the surface before the step."], "states": {"about": "All of these are r²SCAN+rVV10's, unless a key names another method. An atom's number is its place in the cell, and a bonded neighbour is any atom within about 1.3 times the sum of the covalent radii, which at a saddle can be a mere contact. Energies count from the surface before the step, with any arriving gas far away. An imaginary wavenumber is from DFT's curvature along a direction that the optimiser's model gave, so its size is a lower limit. Atoms' moments are Hirshfeld's. A slab's gap and edges are those of the whole thin slab at its k-points, surface states and underside included, so they aren't the material's own. Those points omit Γ, so they can overstate even the slab's gap, and serve only to compare states. Where a molecule has no bound empty level, its LUMO is a state of its box. The dipole is the whole cell's, and is positive where its positive end is on top.", "in_order": [{"state": "the surface before the step", "is": "a minimum", "bonded_neighbours_Å": {"In3": "N17 2.11, N15 2.11, N13 2.11", "In119": "In1 2.82, In4 2.84, In6 2.84"}, "bader_charges_e": {"In3": 1.45, "In119": 0.04}, "gap_eV": {"r²SCAN+rVV10": 0.1, "HSE06-D3(BJ)": 0.28}, "band_edges_from_the_vacuum_eV": {"r²SCAN+rVV10": {"highest_filled": -4.46, "lowest_empty": -4.36}, "HSE06-D3(BJ)": {"highest_filled": -4.49, "lowest_empty": -4.21}}, "dipole_e_Å": 1.6}, {"state": "the arriving gas", "is": "a molecule of C₂H₈N₂", "lengths_Å": {"N121–N122": 1.43}, "bonded_neighbours_Å": {"N121": "H131 1.01, H132 1.03, N122 1.43", "N122": "N121 1.43, C123 1.45, C127 1.45"}, "bader_charges_e": {"N121": -0.68, "N122": -0.69}, "homo_lumo_gap_eV": {"r²SCAN+rVV10": 5.11, "HSE06-D3(BJ)": 5.56}}, {"state": "the adsorbed complex", "is": "a minimum off the path, the lowest that was found with the gas whole, which may lie at another site", "energy_eV": -1.58, "lengths_Å": {"N121–N122": 1.45, "N121–In3": 2.39, "N122–In120": 2.55}, "bonded_neighbours_Å": {"In3": "N15 2.12, N17 2.14, N13 2.15, N121 2.39", "In120": "N122 2.55, In7 2.88, In5 2.91", "N121": "H132 1.03, H131 1.03, N122 1.45, In3 2.39", "N122": "N121 1.45, C123 1.46, C127 1.47, In120 2.55"}, "bader_charges_e": {"In3": 1.53, "In120": 0.15, "N121": -0.79, "N122": -0.74, "sum over the atoms from the gas": 0.02}, "moments_muB": {"cell": 1.0, "In120": 0.43}, "gap_eV": {"r²SCAN+rVV10": 0.0, "HSE06-D3(BJ)": 0.0}, "dipole_e_Å": 2.18, "other_bonds_since_the_reactants": "In120–N122 formed, and In9–In120 parted"}, {"state": "the path's start", "is": "a minimum", "energy_eV": -1.55, "lengths_Å": {"N121–In3": 2.36, "N122–In119": 2.55, "N121–N122": 1.47}, "other_bonds_since_the_reactants": "In4–In119 parted"}, {"state": "the saddle", "is": "a saddle", "energy_eV": -0.77, "lengths_Å": {"N121–In3": 2.24, "N122–In119": 2.27, "N121–N122": 1.9}, "angles_deg": {"N122–N121–In3": 126, "N121–N122–In119": 109}, "imaginary_wavenumber_per_cm": 717, "bonded_neighbours_Å": {"In3": "N13 2.14, N17 2.15, N15 2.16, N121 2.24", "In119": "N122 2.27, In1 2.86, In6 2.86", "N121": "H132 1.02, H131 1.02, In3 2.24", "N122": "C127 1.46, C123 1.46, In119 2.27"}, "bader_charges_e": {"In3": 1.55, "In119": 0.28, "N121": -0.94, "N122": -0.86, "sum over the atoms from the gas": -0.27}, "moments_muB": {"cell": 1.0, "In119": 0.25, "N121": 0.21, "N122": 0.16}, "gap_eV": {"r²SCAN+rVV10": 0.0, "HSE06-D3(BJ)": 0.0}, "dipole_e_Å": 2.21, "other_bonds_since_the_reactants": "In4–In119 parted"}, {"state": "the path's end", "is": "a minimum", "energy_eV": -2.85, "lengths_Å": {"N121–In3": 2.2, "N122–In119": 2.06, "N121–N122": 3.4}, "bonded_neighbours_Å": {"In3": "N15 2.15, N13 2.16, N17 2.16, N121 2.20", "In119": "N122 2.06, N121 2.23, In1 2.87, In6 2.99", "N121": "H131 1.02, H132 1.02, In3 2.20, In119 2.23", "N122": "C123 1.44, C127 1.44, In119 2.06"}, "bader_charges_e": {"In3": 1.56, "In119": 0.74, "N121": -1.29, "N122": -1.17, "sum over the atoms from the gas": -0.99}, "moments_muB": {"cell": 1.0, "In6": 0.22, "N122": 0.17, "In1": 0.13}, "gap_eV": {"r²SCAN+rVV10": 0.0, "HSE06-D3(BJ)": 0.0}, "dipole_e_Å": 1.89, "other_bonds_since_the_reactants": "In119–N121 formed, and In4–In119 parted"}]}, "structures": {"about": "Positions in Å of the reacting groups and the atoms that hold them, with the vacuum along +z. The slab is periodic in its plane, so two bonded atoms may be printed a cell apart. The minima and saddles are r²SCAN+rVV10's.", "the path's start": "In1 4.08 0.00 17.48; In3 1.05 1.76 17.13; In6 4.08 3.54 17.48; N13 2.07 -0.03 16.59; N15 -1.04 1.77 16.62; N17 2.07 3.56 16.60; In119 4.23 1.78 19.77; N121 0.74 1.78 19.47; N122 1.79 1.76 20.50; C123 1.63 2.94 21.36; H124 2.44 2.94 22.09; H125 1.71 3.84 20.75; H126 0.66 2.92 21.87; C127 1.65 0.53 21.28; H128 2.46 0.50 22.02; H129 0.68 0.49 21.80; H130 1.75 -0.34 20.62; H131 0.11 0.98 19.62; H132 0.17 2.62 19.60", "the saddle": "In1 4.09 -0.01 17.45; In3 1.02 1.77 17.20; In6 4.09 3.55 17.44; N13 2.06 -0.01 16.61; N15 -1.05 1.77 16.59; N17 2.07 3.55 16.61; In119 4.10 1.77 19.68; N121 0.71 1.78 19.41; N122 2.09 1.77 20.72; C123 1.78 2.97 21.50; H124 2.45 3.03 22.36; H125 1.93 3.85 20.87; H126 0.75 2.95 21.87; C127 1.78 0.55 21.48; H128 2.45 0.48 22.34; H129 0.75 0.57 21.85; H130 1.92 -0.32 20.84; H131 0.15 0.97 19.67; H132 0.17 2.61 19.67", "the path's end": "In1 4.06 0.04 17.38; In3 0.98 1.76 17.23; In6 4.07 3.49 17.38; N13 2.04 0.00 16.58; N15 -1.08 1.77 16.60; N17 2.04 3.53 16.59; In119 3.48 1.66 19.67; N121 1.27 1.77 19.41; N122 3.77 1.86 21.70; C123 2.73 2.18 22.65; H124 2.87 3.18 23.09; H125 1.75 2.17 22.17; H126 2.71 1.46 23.48; C127 5.08 1.88 22.29; H128 5.33 2.86 22.72; H129 5.16 1.15 23.11; H130 5.85 1.63 21.55; H131 0.77 0.98 19.81; H132 0.85 2.61 19.79"}, "notes_on_the_results": {"doubts": ["In the adsorbed complex the surface's own atoms have moments of 0.9 μB in all, which the surface before the step lacks. The values include that change.", "In the path's start, the saddle, the path's end and the adsorbed complex the total moment doesn't fit the number of electrons, since levels are partly filled. That is no true spin state of one reacting site.", "The program warned of the electronic state or energy of the path's start (changed spin).", "The program warned of the electronic state or energy of the adsorbed complex (changed spin)."]}, "run_times": ["relaxations with the learned potential PET-MAD and D3(BJ) (120 atoms): 31 s on 8 vCPUs (AMD EPYC).", "search for the step's paths with the learned potential PET-MAD and D3(BJ) (132 atoms): 3,797 s on 16 vCPUs (AMD EPYC).", "r²SCAN+rVV10 relaxation in our DFT code, with the learned potential PET-MAD choosing the steps, 5 runs (120 to 132 atoms): 112 to 903 s each on 16 vCPUs (AMD EPYC, Intel Xeon).", "r²SCAN+rVV10 single point in our DFT code, with a search for lower electronic states, 11 runs (120 to 132 atoms): 635 to 2,672 s each on 16 vCPUs (AMD EPYC, AMD EPYC 9755, Intel Xeon).", "r²SCAN+rVV10 relaxation of a molecule in our DFT code, with the learned potential PET-MAD choosing the steps (12 atoms): 71 s on 8 vCPUs (Intel Xeon).", "r²SCAN+rVV10 single point of a molecule in our DFT code, with a search for lower electronic states (12 atoms): 35 s on 8 vCPUs (AMD EPYC 9755).", "r²SCAN+rVV10 search for saddles and their ends in our DFT code, with the learned potential PET-MAD choosing the steps, 2 runs (132 atoms): 2,865 to 7,562 s each on 16 vCPUs (AMD EPYC, Intel Xeon).", "rev-vdW-DF2 single point of a molecule in our DFT code, with a search for lower electronic states (12 atoms): 22 s on 8 vCPUs (AMD EPYC).", "RPBE single point of a molecule in our DFT code, with a search for lower electronic states (12 atoms): 12 s on 8 vCPUs (AMD EPYC).", "HSE06-D3(BJ) single point of a molecule in our DFT code, with a search for lower electronic states (12 atoms): 27 s on 8 vCPUs (AMD EPYC).", "rev-vdW-DF2 single point in our DFT code, with a search for lower electronic states (120 atoms): 359 s on 16 vCPUs (AMD EPYC).", "RPBE single point in our DFT code, with a search for lower electronic states (120 atoms): 846 s on 16 vCPUs (Intel Xeon).", "HSE06-D3(BJ) single point in our DFT code, with a search for lower electronic states (120 atoms): 36 s on one H100.", "rev-vdW-DF2 single points on 3 structures in our DFT code, with a search for lower electronic states (132 atoms): 1,457 s on 16 vCPUs (Intel Xeon).", "RPBE single points on 3 structures in our DFT code, with a search for lower electronic states (132 atoms): 968 s on 16 vCPUs (AMD EPYC).", "HSE06-D3(BJ) single points on 3 structures in our DFT code, with a search for lower electronic states (132 atoms): 158 s on one H100.", "r²SCAN+rVV10 force constants by finite differences in our DFT code, 4 runs (120 to 132 atoms): 1,024 to 13,073 s each on 16 vCPUs (AMD EPYC, Intel Xeon).", "r²SCAN+rVV10 force constants by finite differences in our DFT code (12 atoms): 534 s on 8 vCPUs (AMD EPYC 9755)."]}